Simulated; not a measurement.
{"formula": "Y2W4Al3C3", "space_group": "C2/c", "property": "Bader charges", "method": {"name": "r²SCAN, with Bader's analysis of the density", "program": "our DFT code", "known_error": "In our tests on over 100 crystals, our DFT code's and VASP's mean charges of an element differed by 0.01 e in the median, and by about 0.3 e at most, in perchlorates, where our DFT code's match a calculation with all the electrons."}, "notes": ["Sites are numbered by element in the order of the structure's list, and are given only where an element's atoms differ by 0.05 e or more.", "A Bader charge is not an oxidation state: in a salt it's usually smaller, and in an alloy it also counts how the atoms share the space.", "Our own script averages the atoms' charges, and gives any maximum of the density on a bond between two like atoms of a non-metal or metalloid to those atoms.", "Electrons between the atoms, as in an electride, count as an atom's unless the density has a maximum there.", "The values leave out spin–orbit coupling."], "structure": {"cell": {"a": 9.517, "b": 5.499, "c": 14.118, "beta": 103.59}, "sites": [["Y", "8f", 0.0386, 0.0805, 0.8808], ["W", "8f", 0.1097, 0.4016, 0.0768], ["W", "8f", 0.2305, 0.4244, 0.423], ["Al", "4e", 0, 0.4195, 0.25], ["Al", "8f", 0.2478, 0.1597, 0.2519], ["C", "4c", 0.25, 0.25, 0], ["C", "8f", 0.0872, 0.2606, 0.4999]], "relaxed_in": "r²SCAN", "starting_structure": "a calculated one from the Open Quantum Materials Database"}, "values": {"mean_charges_e": {"Y": 1.61, "W": 0.33, "Al": 0.17, "C": -1.68}, "charges_of_unlike_sites_e": {"C1": -1.73, "C2": -1.66}, "mean_basin_volumes_Å3": {"Y": 14.2, "W": 17.8, "Al": 15.8, "C": 10.8}}, "ground_state": {"method": "r²SCAN", "program": "our DFT code", "energy_above_hull_meV_per_atom": 0, "magnetic_order": "none"}, "run_times": {"this_property": ["Our DFT code, r²SCAN single point with Bader charges (24 atoms, 243 k-points): 44 s on 16 vCPUs (AMD EPYC)."]}}